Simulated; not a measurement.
{"formula": "LaPt3Sn", "space_group": "P4mm", "property": "optical response and colour of a metal", "method": {"name": "r²SCAN", "program": "dft", "known_error": "In our tests on 21 metals, its reflectance near 633 nm missed the measured one by 4 percentage points in the median, but by 19 to 28 in copper, TiN and AuAl₂, and in an earlier test by 38 in VN."}, "notes": ["The spectrum is that of independent particles, without local fields or spin–orbit coupling. The free electrons' damping isn't calculated, but taken as 0.1 eV. The transitions between bands are smeared by 0.1 eV, and their lifetimes, which would smooth peaks and dips, are left out.", "A reflectance is a flat surface's at normal incidence, and the colour is that of its mirror reflection in daylight. They and ε are means over polarisations. The film is free-standing and has that mean ε, and the sunlight is AM1.5G. The sphere is far smaller than the wavelength, and a value for a range is a mean over photon energy.", "r²SCAN misplaces the f levels of La, so the transitions from or to them are unreliable.", "The lowest plasmon is taken as the first energy at which ε₁ rises through zero with an ε₂ under 2, or under 5 if that zero is sharp. The strongest peak of energy loss can lie far higher. Over 8 eV ε₁ often grazes zero, so the plasmon can be many eV wide, and another zero could have counted. Its energy hasn't been tested against measurement."], "structure": {"cell": {"a": 4.178, "c": 6.14}, "sites": [["La", "1a", 0, 0, 0], ["Pt", "1b", 0.5, 0.5, 0.0673], ["Pt", "2c", 0.5, 0, 0.3794], ["Sn", "1b", 0.5, 0.5, 0.6465]], "relaxed_in": "r²SCAN", "starting_structure": "a guess, made by putting other elements into another crystal's structure, and relaxing or resizing it with learned potentials"}, "values": {"unscreened_plasma_energy_of_free_electrons_eV": 4.16, "least_unscreened_plasma_energy_over_polarisations_eV": 4.09, "polarisation_of_plasmon_and_onset": "none, as they are those of the mean ε", "lowest_plasmon_eV": 12.17, "interband_onset_eV": null, "reflectance_percent": {"450 nm": 49, "550 nm": 54, "633 nm": 59, "650 nm": 58}, "permittivity_at_633_nm": {"ε1": -1.5, "ε2": 25}, "interband_ε2": {"0.5 eV": 20, "0.75 eV": 21, "1 eV": 29, "1.25 eV": 34, "1.5 eV": 27, "2 eV": 24, "3 eV": 14, "5 eV": 7.7}, "plasmonic_quality_−ε1/ε2_at_633_nm": 0.06, "colour_CIELAB": {"L*": 79, "a*": 2, "b*": 6, "C*": 6}, "sunlight_absorbed_by_an_opaque_piece_percent": 44, "daylight_through_a_10_nm_film_percent": 24, "width_of_hyperbolic_range_eV": 0.0, "absorption_of_a_small_sphere_in_water_um2_per_um3": {"400 to 700 nm": 15, "700 to 1350 nm": 4.6}, "mean_interband_ε2_from_800_to_2500_nm": 27}, "ground_state": {"method": "r²SCAN", "program": "dft", "energy_above_hull_meV_per_atom": 45, "magnetic_order": "none"}, "notes_on_the_results": {"notes": ["The free electrons' plasma energy is 4.16 eV (4.1 across c and 4.3 along c). The mean ε₁ first rises through zero at 0.71 eV, but with an ε₂ of 25 that is too damped to count as a plasmon. The lowest zero that is sharp, or has little loss, is the plasmon at 12.17 eV.", "Up to 8 eV, the mean ε₂ of the transitions between bands has a local peak of 37 at 1.2 eV. It is already over 1 at 0.3 eV, the lowest energy that is looked at, so no onset is given. A clear window, in which it stays under 1 just above the plasmon, is looked for only where the plasmon lies under 5 eV.", "At 633 nm, by axis, ε is −5.8 + 27i across c and 7.1 + 21i along c. Depending on the polarisation, it reflects 63% across c and 51% along c, a contrast of 12 points.", "The absorption of a small sphere of it in water has no strong, clear peak between 0.5 and 5 eV, but rises to 60 μm² per μm³ by 5 eV. The sphere's plasmon needs ε₁ near −3.5 and a small ε₂.", "From 1.67 eV to 3.62 eV, ε₁ is negative for one polarisation and positive for another, and that is the widest of several such stretches. But to count as hyperbolic it has to be larger in size than ε₂ in both, and no such range is 0.05 eV wide. Within that stretch it comes nearest at 2.19 eV, where ε is −6.1 + 18i across c and 5.2 + 16i along c."]}, "run_times": {"this_property": ["r²SCAN single point with independent-particle optics (5 atoms, 576 k-points, 99 bands, k·p interpolation between the k-points): 2.0 min on 4 vCPUs (Intel Xeon)."]}}